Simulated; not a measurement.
{"formula": "Sc4IrZn3", "space_group": "P4/mmm", "property": "relaxed structure and formation energy", "method": {"name": "r²SCAN", "program": "dft", "known_error": "On alloys and other crystals with few anions or none in our tests, it missed measured formation enthalpies by 0.05 eV per atom and volumes by 1.5% on average. Its competing phases and elements may have used any of our builds. Put on one zero, their energies agreed within 0.13 meV per atom in nine of ten, but about one magnetic run in fifty ended in another state."}, "notes": ["A learned potential took the relaxation's first steps, and DFT finished it. No distortion of lower symmetry was looked for, except any that an order of spins or orbitals brings, so the crystal may be unstable against one.", "The values with spin–orbit coupling rest on a further run, with no atom moved. All the others leave it out.", "The hull is built from a list of measured and predicted phases of these elements, in the same method. Most of those were relaxed by a learned potential and then loosely by DFT, which in a few left the potential's cell as it was.", "In our tests the cohesive energies of 22 transition metals missed by 0.4 eV per atom on average, and a compound carries its elements' errors in proportion.", "The states at the Fermi level are averaged over about 0.1 eV.", "A label such as Zn1 counts that element's sites, in the structure's order.", "The formation energy is relative to hcp Sc (ferromagnetic in r²SCAN, unlike the real metal; the moments lower that metal by about 40 meV per Sc atom), fcc Ir and hcp Zn.", "Our list of phases has no other structure of this formula, so none was compared."], "structure": {"cell": {"a": 4.647, "c": 6.616}, "sites": [["Sc", "4i", 0, 0.5, 0.2426], ["Ir", "1a", 0, 0, 0], ["Zn", "1b", 0, 0, 0.5], ["Zn", "1c", 0.5, 0.5, 0], ["Zn", "1d", 0.5, 0.5, 0.5]], "relaxed_in": "r²SCAN", "before_relaxation": {"source": "a calculated one from the Alexandria database", "space_group": "P4/mmm", "cell": {"a": 4.682, "c": 6.632}, "sites": [["Sc", "4i", 0, 0.5, 0.2427], ["Ir", "1a", 0, 0, 0], ["Zn", "1b", 0, 0, 0.5], ["Zn", "1c", 0.5, 0.5, 0], ["Zn", "1d", 0.5, 0.5, 0.5]]}}, "values": {"formation_energy_eV_per_atom": -0.609, "energy_above_hull_meV_per_atom": 1, "cohesive_energy_eV_per_atom": 4.07, "band_gap_eV": 0.0, "states_at_fermi_level_per_eV_per_atom": 0.65, "unenhanced_sommerfeld_coefficient_mJ_per_K2_per_mol_of_atoms": 1.53, "density_g_per_cm3": 6.6, "volume_Å3_per_atom": 17.86, "magnetic_order": "none", "formation_energy_with_spin_orbit_eV_per_atom": -0.607, "band_gap_with_spin_orbit_eV": 0.0, "states_at_fermi_level_with_spin_orbit_per_eV_per_atom": 0.65, "dimensions_of_bonding": 3, "is_polar": false, "nearest_neighbours_Å": {"Sc–Ir": 2.82, "Sc–Zn": 2.82}, "neighbours": {"Sc": "2 Ir at 2.82 Å, 6 Zn (2 at 2.82 and 4 at 2.88 Å) and 6 Sc (1 at 3.21, 4 at 3.29 and 1 at 3.41 Å)", "Ir": "8 Sc at 2.82 Å and 6 Zn (4 at 3.29 and 2 at 3.31 Å)", "Zn1": "8 Sc at 2.88 Å, 4 Zn at 3.29 Å and 2 Ir at 3.31 Å", "Zn2": "8 Sc at 2.82 Å, 4 Ir at 3.29 Å and 2 Zn at 3.31 Å", "Zn3": "8 Sc at 2.88 Å and 6 Zn (4 at 3.29 and 2 at 3.31 Å)"}, "lowest_mixture_of_other_formulas": [{"formula": "Sc6IrZn5", "space_group": "Cmmm", "share_of_atoms": 0.857, "formation_energy_eV_per_atom": -0.55, "structure_is_from": "Alexandria"}, {"formula": "Sc4Ir3Zn", "space_group": "R-3m", "share_of_atoms": 0.143, "formation_energy_eV_per_atom": -0.968, "structure_is_by_analogy": true}], "energy_above_that_mixture_meV_per_atom": 1}, "notes_on_the_results": {"notes": ["The relaxed crystal is itself among the listed phases, one from Alexandria.", "No lower state came from starting with parallel or opposed spins."]}, "run_times": {"relaxation_and_ground_state": ["The learned potential PET-MAD, first guess at the structure, which DFT may not use (8 atoms): 8 s on 4 vCPUs (AMD EPYC).", "r²SCAN single point, 12 runs: from 7 s (8 atoms, 216 k-points, light settings) to 30 s (16 atoms, 128 k-points, spin-polarised, light settings) on 4 vCPUs (AMD EPYC), summing to 3.0 min.", "r²SCAN relaxation (8 atoms, 256 k-points, 6 steps): 17 s on 4 vCPUs (AMD EPYC).", "r²SCAN single point with band energies (8 atoms, 294 k-points, bands at 157 k-points): 17 s on 4 vCPUs (AMD EPYC).", "r²SCAN single point with density of states (8 atoms, 245 k-points, 1,960-point k-mesh for the density of states): 14 s on 4 vCPUs (AMD EPYC).", "r²SCAN+SOC single point with density of states (8 atoms, 245 k-points, 1,960-point k-mesh for the density of states): 19 s on 16 vCPUs (AMD EPYC).", "Together these used 21 vCPU-minutes."]}}